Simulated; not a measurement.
{"formula": "SrAg2Al2", "space_group": "I4/mmm", "property": "relaxed structure and formation energy", "method": {"name": "r²SCAN", "program": "dft", "known_error": "On alloys and other crystals with few anions or none in our tests, it missed measured formation enthalpies by 0.05 eV per atom and volumes by 1.5% on average. Its competing phases and elements may have used any of our builds. Put on one zero, their energies agreed within 0.13 meV per atom in nine of ten, but about one magnetic run in fifty ended in another state."}, "notes": ["A learned potential took the relaxation's first steps, and DFT finished it. No distortion of lower symmetry was looked for, except any that an order of spins or orbitals brings, so the crystal may be unstable against one.", "The hull is built from a list of measured and predicted phases of these elements, in the same method. Most of those were relaxed by a learned potential and then loosely by DFT, which in a few left the potential's cell as it was.", "In our tests the cohesive energies of 22 transition metals missed by 0.4 eV per atom on average, and a compound carries its elements' errors in proportion.", "The states at the Fermi level are averaged over about 0.1 eV.", "The formation energy is relative to fcc Sr (ferromagnetic in r²SCAN, unlike the real metal; the moments lower that metal by about 8 meV per Sr atom), fcc Ag and fcc Al."], "values": {"formation_energy_eV_per_atom": -0.241, "energy_above_hull_meV_per_atom": 58, "cohesive_energy_eV_per_atom": 3.18, "band_gap_eV": 0.0, "states_at_fermi_level_per_eV_per_atom": 0.48, "unenhanced_sommerfeld_coefficient_mJ_per_K2_per_mol_of_atoms": 1.14, "density_g_per_cm3": 5.32, "volume_Å3_per_atom": 22.3, "magnetic_order": "none", "dimensions_of_bonding": 3, "is_polar": false, "nearest_neighbours_Å": {"Ag–Al": 2.64, "Al–Al": 2.64, "Sr–Ag": 3.47}, "neighbours": {"Sr": "8 Ag at 3.47 Å and 8 Al at 3.55 Å", "Ag": "4 Al at 2.64 Å, 4 Ag at 3.29 Å and 4 Sr at 3.47 Å", "Al": "1 Al at 2.64 Å, 4 Ag at 2.64 Å and 4 Sr at 3.55 Å"}, "lowest_mixture_of_other_formulas": [{"formula": "SrAg2Al3", "space_group": "P6/mmm", "share_of_atoms": 0.8, "formation_energy_eV_per_atom": -0.302, "structure_is_from": "Alexandria"}, {"formula": "SrAg2", "space_group": "Imma", "share_of_atoms": 0.2, "formation_energy_eV_per_atom": -0.287, "structure_is_from": "the Materials Project"}], "energy_above_that_mixture_meV_per_atom": 58}, "structure": {"cell": {"a": 4.657, "c": 10.282}, "sites": [["Sr", "2a", 0, 0, 0], ["Ag", "4d", 0, 0.5, 0.25], ["Al", "4e", 0, 0, 0.3716]], "relaxed_in": "r²SCAN", "before_relaxation": {"source": "a calculated one from the Alexandria database", "space_group": "I4/mmm", "cell": {"a": 4.67, "c": 10.433}, "sites": [["Sr", "2a", 0, 0, 0], ["Ag", "4d", 0, 0.5, 0.25], ["Al", "4e", 0, 0, 0.3728]]}}, "notes_on_the_results": {"notes": ["Another structure of this formula, one built by analogy with a form of SrAu₂Al₂, in space group P4/nmm, lies 12 meV per atom below the crystal. That structure has a formation energy of −0.252 eV per atom and 22.0 Å³ per atom, and is listed with 10 atoms in its primitive cell. On its own mesh of k-points, that structure's gap is zero in r²SCAN.", "No lower state came from starting with parallel spins."]}, "run_times": {"relaxation_and_ground_state": ["The learned potential PET-MAD, first guess at the structure, which DFT may not use (5 atoms): 12 s on 4 vCPUs (AMD EPYC).", "r²SCAN single point, 5 runs (5 atoms): from 4 s (288 k-points, light settings) to 7 s (288 k-points, spin-polarised, light settings) on 4 vCPUs, summing to 26 s.", "r²SCAN relaxation (5 atoms, 400 k-points, 6 steps): 10 s on 4 vCPUs (Intel Xeon).", "r²SCAN single point with band energies (5 atoms, 400 k-points, bands at 199 k-points): 9 s on 4 vCPUs (AMD EPYC).", "Together these used 3.8 vCPU-minutes."]}}